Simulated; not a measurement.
{"formula": "NaCdVO4", "space_group": "Cmcm", "property": "Bader charges", "method": {"name": "r²SCAN, with Bader's analysis of the density", "program": "our DFT code", "known_error": "In our tests on over 100 crystals, our DFT code's and VASP's mean charges of an element differed by 0.01 e in the median, and by about 0.3 e at most, in perchlorates, where our DFT code's match a calculation with all the electrons."}, "notes": ["A Bader charge is not an oxidation state: in a salt it's usually smaller, and in an alloy it also counts how the atoms share the space.", "Our own script averages the atoms' charges, and gives any maximum of the density on a bond between two like atoms of a non-metal or metalloid to those atoms.", "The remaining notes are on the crystal's structure and ground state.", "In a chromate or an alkali metal's vanadate, the gap in r²SCAN can be too wide, as four were by 15 to 23% in our tests."], "caution": "The crystal's structure or ground state is in some doubt; see the notes after the results.", "structure": {"cell": {"a": 6.035, "b": 9.282, "c": 6.791}, "sites": [["Na", "4a", 0, 0, 0], ["Cd", "4c", 0, 0.3205, 0.25], ["V", "4c", 0, 0.6402, 0.25], ["O", "8f", 0, 0.2508, 0.5458], ["O", "8g", 0.2263, 0.5294, 0.25]], "relaxed_in": "r²SCAN", "starting_structure": "a calculated one from the Materials Project"}, "values": {"mean_charges_e": {"Na": 0.89, "Cd": 1.33, "V": 2.24, "O": -1.11}, "mean_basin_volumes_Å3": {"Na": 8.0, "Cd": 16.6, "V": 7.3, "O": 15.8}}, "ground_state": {"method": "r²SCAN", "program": "our DFT code", "energy_above_hull_meV_per_atom": 63, "magnetic_order": "none"}, "notes_on_the_results": {"notes": ["The remaining notes are on the crystal's structure and ground state.", "The crystal lies 63 meV per atom above another structure of this formula, one from the Materials Project in space group Cmcm too but with its atoms arranged differently."]}, "run_times": {"this_property": ["Our DFT code, r²SCAN single point with Bader charges (14 atoms, 192 k-points): 20 s on 4 vCPUs (AMD EPYC)."]}}